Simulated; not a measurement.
{"formula": "NpCl5", "space_group": "I4/m", "property": "effective masses", "method": {"name": "r²SCAN+rVV10 without spin–orbit coupling or phonons, as the bare bands' conductivity masses, averaged over each edge's carriers at 300 K", "program": "The DFT code and BoltzTraP2 26.3.1"}, "notes": ["A carrier's mass is the harmonic mean over directions.", "The distance to the next band is the least at one k-point, among the states within 0.1 eV of the edge.", "The masses are averaged over magnetic domains.", "The moments are held in their order, which a real crystal may have lost at 300 K. Another order, even of nearly the same energy, can halve or double a heavy mass.", "Values are capped at 50 mₑ. A heavier mass is only rough, and the interpolation's noise can make it far too light.", "In reality an actinide's 5f bands are much changed by spin–orbit coupling and by correlation, which are left out, so the figures for any edge that is made of them are only a rough guide.", "The remaining notes are on the crystal's structure and ground state.", "A partly filled 5f shell has several states in r²SCAN, and a calculation can end in one that is up to 0.1 eV per atom above the lowest, with another gap and another ranking of the magnetic orders.", "The ground state's moments on neptunium are the spins alone, without the orbital moments that spin–orbit coupling brings. The real moments on neptunium, and their order, may be quite different, or they may vanish.", "r²SCAN puts the filled 5f levels of neptunium too high and the empty ones too low, so the real gap may be much wider than r²SCAN's, as it was by 1.5 to 2 eV in our tests of three dioxides.", "r²SCAN+rVV10 can choose the wrong magnetic order, or give one to a crystal that really has none."], "caution": "Some of these results are doubtful; see the notes after them.", "values": {"electron_mass_mₑ": 29, "electron_masses_by_direction_mₑ": {"in the ab plane": 24, "along c": "over 50"}, "electron_density_of_states_mass_mₑ": 14, "effective_density_of_conduction_states_at_300_K_per_cm3": 1.3e+21, "distance_to_the_next_conduction_band_of_its_spin_eV": 0.11, "hole_mass_mₑ": "over 50", "hole_masses_by_direction_mₑ": {"in the ab plane": "over 50", "along c": 24}, "hole_density_of_states_mass_mₑ": 22, "effective_density_of_valence_states_at_300_K_per_cm3": 2.7e+21, "distance_to_the_next_valence_band_of_its_spin_eV": 0.2}, "structure": {"cell": {"a": 8.041, "c": 5.356}, "sites": [["Np", "2a", 0, 0, 0], ["Cl", "2b", 0, 0, 0.5], ["Cl", "8h", 0.0845, 0.2935, 0]], "relaxed_in": "r²SCAN+rVV10", "starting_structure": "a calculated one from the Alexandria database"}, "ground_state": {"method": "r²SCAN+rVV10", "program": "dft", "energy_above_hull_meV_per_atom": 36, "magnetic_order": "antiferromagnetic"}, "notes_on_the_results": {"notes": ["Electrons: 23.7 mₑ in the ab plane and 57 along c, with a harmonic mean of 29.4. Their density-of-states mass, with all bands and valleys, is 13.6 mₑ. At the edge's own wavevector, the next band of its spin lies 0.29 eV higher. Among the states within 0.1 eV of the edge, that vertical distance falls to about 0.11 eV.", "Holes: 120 mₑ in the ab plane and 24.5 along c, with a harmonic mean of 53. Their density-of-states mass, with all bands and valleys, is 22.4 mₑ. At the edge's own wavevector, the next band of its spin lies 0.34 eV lower. Among the states within 0.1 eV of the edge, that vertical distance falls to about 0.20 eV.", "The gap of these bands, 1.25 eV, is well under HSE06's, 2.85, so their edges may be other states than the real ones, or have other shapes.", "The magnetic cell is twice as large as the crystal's primitive cell. That folds the bands, so the next band can be the same one, brought from another wavevector.", "The remaining notes are on the crystal's structure and ground state.", "In its magnetic order, a distortion strains the crystal by up to 0.2%, which is averaged out in the structure that is given."], "on_the_method": {"known_error": "We have no test on magnets or on bands as narrow as its electrons' and holes', whose masses depend strongly on the functional, and whose real carriers often hop as small polarons."}}, "run_times": {"this_property": ["r²SCAN+rVV10 single point with band energies, 5 runs (12 atoms, 120 k-points, spin-polarised): from 2.5 min (bands at 1 k-point) to 6.2 min (bands at 86 k-points) on 16 vCPUs, summing to 20 min.", "BoltzTraP2, band interpolation and Boltzmann transport (12 atoms, 12 bands, 293 irreducible k-points): 5 s on 4 vCPUs (AMD EPYC).", "Together these used 5.3 vCPU-hours."]}}